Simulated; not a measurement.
{"formula": "Li2Pt2Zn3Al", "space_group": "P-4m2", "property": "plasma frequency and Fermi velocity", "method": {"name": "r²SCAN", "program": "The DFT code and BoltzTraP2 26.3.1", "known_error": "In our tests on 28 metals, its plasma frequencies missed the measured ones by 13% in the median and were mostly too high, most of all in the magnets Fe and FeSn, at 1.7 and 2.6 times the measured."}, "notes": ["BoltzTraP2 interpolated the bands from 1152 irreducible k-points. The sums over the Fermi surface are at 300 K, without spin–orbit coupling. The plasma frequency is Drude's, unscreened. All electrons are taken to have one mean free path λ, which isn't calculated. Correlations that make electrons heavier are left out."], "structure": {"cell": {"a": 4.26, "c": 6.073}, "sites": [["Li", "2g", 0, 0.5, 0.2393], ["Pt", "2g", 0, 0.5, 0.7413], ["Zn", "1a", 0, 0, 0], ["Zn", "1b", 0.5, 0.5, 0], ["Zn", "1c", 0.5, 0.5, 0.5], ["Al", "1d", 0, 0, 0.5]], "relaxed_in": "r²SCAN", "starting_structure": "a calculated one from the Open Quantum Materials Database"}, "values": {"plasma_frequency_eV": 7.32, "rms_fermi_velocity_1e5_m_per_s": 10.1, "resistivity_times_mean_free_path_1e-16_ohm_m2": 9.68, "lowest_plasma_frequency_eV": 7.21, "highest_plasma_frequency_eV": 7.37, "resistivity_times_mean_free_path_along_best_axis_1e-16_ohm_m2": 9.34, "resistivity_times_mean_free_path_along_worst_axis_1e-16_ohm_m2": 10.4}, "ground_state": {"method": "r²SCAN", "program": "dft", "energy_above_hull_meV_per_atom": 0, "magnetic_order": "none"}, "notes_on_the_results": {"notes": ["The plasma frequency is 7.37 eV in the ab plane and 7.21 along c, with a root mean square of 7.32. On their own k-mesh, these sums have 0.28 states per eV and atom at the Fermi level.", "The resistivity times λ is 9.34 × 10⁻¹⁶ Ω m² in the ab plane and 10.4 along c, with a harmonic mean of 9.68."]}, "run_times": {"this_property": ["r²SCAN single point with band energies, 2 runs (8 atoms, 392 k-points): 20 s (bands at 75 k-points) and 25 s (bands at 180 k-points) on 4 vCPUs (Intel Xeon).", "r²SCAN single point with band energies, 5 runs (8 atoms, 392 k-points): from 9 s (bands at 320 k-points) to 19 s (bands at 1,152 k-points) on 16 vCPUs (Intel Xeon), summing to 67 s.", "BoltzTraP2, band interpolation and Boltzmann transport, 4 runs (8 atoms, 6 bands): from 12 s (432 irreducible k-points) to 13 s (1,152 irreducible k-points) on 4 vCPUs (Intel Xeon), summing to 51 s.", "Together these used 24 vCPU-minutes."]}}